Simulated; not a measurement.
{"formula": "InAs", "space_group": "F-43m", "property": "a dopant's or impurity's charge states, levels and formation energy", "of": {"defect": "Re on In's site"}, "series": ["Guests on In's site in InAs (F-43m)", "Re on In's site in different crystals"], "results": {"r²SCAN+rVV10": {"method": {"name": "r²SCAN+rVV10 supercell at one k-point, searched from several starting structures in PBEsol, corrected for its size, and set against HSE06's band edges, with the energies of the states that are stable or nearly so from a larger supercell of 128 atoms at four k-points", "program": "VASP 6.6.1 for the supercells and the alignment of the band edges, and our DFT code for the host's permittivities, gap in HSE06 and competing phases, with our own scripts for the search, the relaxations and the size correction", "known_error": "As it's run here, against 33 measured levels of 4d and 5d metals on a site (21 in Si or Ge), this method was 0.18 eV off on average, or 14% of the gap (35% at worst), and mostly too high, where guessing mid-gap is 26% off. Any that it didn't find in the gap (5) count as at its edge. That passed our mark. For impurities of all sorts it missed our pass mark in Ge, since it lacked over a fifth of the levels and it often mistook the change from one guest to another: 29 levels were 24% of the gap off on average, and mostly too high. The tests of the method as it's run here weren't blind: the calculation, and our rules for which values count, were refined after results on those cases had been seen, though nothing was fitted to them. Formation energies were checked only for 8 interstitial 3d metals in Si, and were 0.43 eV (16%) from measured ones on average, and mostly too low.", "formation_energies": "They are VASP's, all raised by 0.06 eV, which is our DFT code's difference from it on single points at a charge of +1, each with its own elements. That is because VASP's PAW files here are lighter."}, "values": {"host_band_gap_in_HSE06_eV": 0.43, "stable_charges": [2, 1, 0], "transition_levels": [{"charges": "+2/+1", "above_valence_band_eV": 0.13, "below_conduction_band_eV": 0.29}, {"charges": "+1/0", "above_valence_band_eV": 0.4, "below_conduction_band_eV": 0.03}], "formation_energy_with_fermi_level_at_valence_band_top_eV": {"+3": 2.7, "+2": 2.12, "+1": 2.25, "0": 2.65, "-1": 3.71}, "formation_energy_with_fermi_level_in_mid_gap_eV": 2.46, "growth_for_these_energies": {"favours_the_defect": "most", "chemical_potentials_from_elements_at_0_K_eV": {"Re": 0.0, "In": -0.55}, "in_equilibrium_with": ["elemental Re", "solid Re₆As₁₃ (structure by analogy)"]}, "unpaired_electrons": {"+2": 2, "+1": 1, "0": 0}}, "bader_charges": {"method": "Bader's partition of r²SCAN+rVV10's density in our DFT code, on VASP's structures and spins, in units of e. They are usually much smaller than formal charges.", "by_the_cell's_charge": {"+2": {"guest": 0.56, "atom_that_it_replaces": 0.84, "nearest_neighbours": [{"element": "As", "count": 4, "mean_charge": -0.65, "in_the_perfect_crystal": -0.84}]}, "+1": {"guest": 0.5, "atom_that_it_replaces": 0.84, "nearest_neighbours": [{"element": "As", "count": 4, "mean_charge": -0.67, "in_the_perfect_crystal": -0.84}]}, "0": {"guest": 0.43, "atom_that_it_replaces": 0.84, "nearest_neighbours": [{"element": "As", "count": 4, "mean_charge": -0.68, "in_the_perfect_crystal": -0.84}]}}}, "second_code": {"method": "Our DFT code repeated the stable states in r²SCAN+rVV10 as single points on VASP's structures and spins, with its own PAW files and its own energies of the elements. It then searched each for a lower electronic state, with the spin free and the atoms held. The structures, the band edges, any change in a larger supercell and any hydrogen-like estimate are taken from the first calculation, so those aren't checked.", "levels_above_valence_band": {"(+2/+1)": {"VASP_eV": 0.13, "dft_eV": 0.14, "difference_as_percent_of_the_gap": 2.6}, "(+1/0)": {"VASP_eV": 0.4, "dft_eV": 0.42, "difference_as_percent_of_the_gap": 4.0}}, "formation_energy_from_the_elements_in_mid_gap": {"VASP_eV": 2.96, "dft_eV": 3.02, "difference_as_percent": 2.0}, "search_by_charge": {"+2": "It found no state more than 0.05 eV lower.", "+1": "It found no state more than 0.05 eV lower.", "0": "It found no state more than 0.05 eV lower."}}}, "HSE06": {"method": {"name": "HSE06 supercell at one k-point, with the atoms relaxed from where r²SCAN+rVV10 left them after a search in PBEsol, and corrected for its size, with r²SCAN+rVV10's changes of energy in a larger supercell of 128 atoms at four k-points", "program": "Our DFT code, after the semilocal runs in VASP 6.6.1, with our own scripts for the search, the relaxations and the size correction", "known_error": "As it's run here, against 33 measured levels of 4d and 5d metals on a site (21 in Si or Ge), this method was 0.12 eV off on average, or 10% of the gap (32% at worst), and mostly too high, where guessing mid-gap is 26% off. Any that it didn't find in the gap (6) count as at its edge. That passed our mark. For impurities of all sorts it missed our pass mark in Ge, since it lacked over a fifth of the levels and it often mistook the change from one guest to another: 30 levels were 24% of the gap off on average, and mostly too high. The tests of the method as it's run here weren't blind: the calculation, and our rules for which values count, were refined after results on those cases had been seen, though nothing was fitted to them."}, "values": {"host_band_gap_eV": 0.43, "stable_charges": [2, 1, 0], "transition_levels": [{"charges": "+2/+1", "above_valence_band_eV": 0.06, "below_conduction_band_eV": 0.36}, {"charges": "+1/0", "above_valence_band_eV": 0.38, "below_conduction_band_eV": 0.05}]}}, "DD-RSH-CAM": {"method": {"name": "DD-RSH-CAM supercell at one k-point, with the atoms relaxed from where r²SCAN+rVV10 left them after a search in PBEsol, and corrected for its size, with r²SCAN+rVV10's changes of energy in a larger supercell of 128 atoms at four k-points", "program": "Our DFT code, after the semilocal runs in VASP 6.6.1, with our own scripts for the search, the relaxations and the size correction", "known_error": "As it's run here, against 31 measured levels of 4d and 5d metals on a site (21 in Si or Ge), this method was 0.17 eV off on average, or 13% of the gap (32% at worst), and mostly too high, where guessing mid-gap is 25% off. Any that it didn't find in the gap (6) count as at its edge. That passed our mark. It gave no value for 2 more. For impurities of all sorts it missed our pass mark in Ge, since it lacked over a fifth of the levels and it often mistook the change from one guest to another: 30 levels were 23% of the gap off on average, and mostly too high. The tests of the method as it's run here weren't blind: the calculation, and our rules for which values count, were refined after results on those cases had been seen, though nothing was fitted to them."}, "values": {"host_band_gap_eV": 0.53, "stable_charges": [2, 1, 0], "transition_levels": [{"charges": "+2/+1", "above_valence_band_eV": 0.11, "below_conduction_band_eV": 0.42}, {"charges": "+1/0", "above_valence_band_eV": 0.39, "below_conduction_band_eV": 0.15}]}}}, "agreement": "The functionals r²SCAN+rVV10, HSE06 and DD-RSH-CAM agree that this defect can turn positive (a donor level), and that it is stable at a charge of +2, +1 and 0. A level counts here however deep it is, and needn't dope the crystal. Of the levels that can be compared, (+1/0) differs most: r²SCAN+rVV10, HSE06 and DD-RSH-CAM put it 93%, 88% and 74% of the way up their gaps, and differ by 19% of the gap. These results aren't independent: the hybrids start from r²SCAN+rVV10's structures and spins, or from each other's, and try no other charge, and r²SCAN+rVV10 takes HSE06's band edges.", "formation_energy_from_the_elements_in_mid_gap": {"about": "The guest comes from its element at 0 K, and any atom that it replaces returns to its own, so no compound limits their chemical potentials. The Fermi level is in the middle of HSE06's gap, and each method has its own lowest charge there. The elements have r²SCAN's structures and magnetic orders in each method, but for weak moments and moves worth under 0.05 eV, and any change that r²SCAN found in a larger supercell is added in each. Unless it's noted otherwise, the r²SCAN and rev-vdW-DF2 values are VASP's, shifted by our DFT code's difference from it on single points in r²SCAN. The HSE06 value comes from the same code and supercells as its levels, with no dispersion forces. The rev-vdW-DF2 value comes from single points in VASP on r²SCAN's structures and spins, at each charge within 0.5 eV of the lowest in r²SCAN. HSE06's and rev-vdW-DF2's formation energies haven't been checked against measurements. HSE06's value rests on elemental Re, and a hybrid is poorly suited to a metal with partly filled d bands.", "r²SCAN+rVV10": {"program": "VASP, shifted towards our DFT code", "charge": 1, "energy_eV": 3.02}, "HSE06": {"program": "our DFT code", "charge": 1, "energy_eV": 2.92, "by_charge_with_fermi_level_at_valence_band_top_eV": {"+2": 2.64, "+1": 2.71, "0": 3.08}}, "rev-vdW-DF2": {"program": "VASP, shifted towards our DFT code", "charge": 1, "energy_eV": 2.67}, "agreement": {"on_the_sign": "they agree", "spread_eV": 0.35, "spread_as_percent_of_the_mean_size": 12}}, "explaining_quantities": {"about": "These are for the first supercell, and the charges that came out stable, except those whose energy is only an estimate. Each functional relaxes from the last one's structure, and stops once it's predicted to gain under 8 meV more (16 in r²SCAN, after its first step), so distances may be a few hundredths of an Å off its own minimum, or still the last one's. One k-point can split bonds that should be equal, by as much as 6% for a soft centre in a narrow gap, and so a splitting of that size doesn't show a real distortion. A guest's move off its site may be false too. Orbitals are Kohn–Sham ones at the supercell's one k-point, which misses the band edges, and count from that functional's own valence-band top with no correction for the cell's charge, so they aren't transition levels. The nearest atoms needn't all be bonded.", "host_band_edges_on_r²SCAN+rVV10's_structure_with_the_mean_potentials_aligned": {"r²SCAN+rVV10": {"valence_band_top_eV": 0.0, "conduction_band_bottom_eV": 0.13}, "HSE06": {"valence_band_top_eV": -0.16, "conduction_band_bottom_eV": 0.26}}, "host_static_permittivity_in_HSE06_principal_values": [14.7, 14.7, 14.7], "r²SCAN+rVV10": {"moments_and_shares": "within VASP's atomic spheres", "nearest_atoms_of_the_replaced_atom_Å": {"As": [2.63, 2.63, 2.64, 2.64]}, "by_charge": {"+2": {"nearest_atoms_Å": {"As": [2.4, 2.41, 2.43, 2.43]}, "guest_off_its_site_Å": 0.05, "largest_move_of_a_host_atom_Å": 0.26, "the_cell's_moment_μB": 2, "moment_on_the_guest_μB": 1.34, "highest_filled_orbital": {"eV": -0.25, "percent_on_the_guest": 8}, "lowest_empty_orbital": {"eV": 0.32, "percent_on_the_guest": 60}}, "+1": {"nearest_atoms_Å": {"As": [2.41, 2.41, 2.42, 2.42]}, "guest_off_its_site_Å": 0.04, "largest_move_of_a_host_atom_Å": 0.25, "the_cell's_moment_μB": 1, "moment_on_the_guest_μB": 0.69, "highest_filled_orbital": {"eV": 0.13, "percent_on_the_guest": 59}, "lowest_empty_orbital": {"eV": 0.42, "percent_on_the_guest": 60}}, "0": {"nearest_atoms_Å": {"As": [2.41, 2.41, 2.42, 2.42]}, "guest_off_its_site_Å": 0.03, "largest_move_of_a_host_atom_Å": 0.23, "the_cell's_moment_μB": 0, "highest_filled_orbital": {"eV": 0.24, "percent_on_the_guest": 59}, "lowest_empty_orbital": {"eV": 0.92, "percent_on_the_guest": 39}}}}, "HSE06": {"moments_and_shares": "Hirshfeld's and Voronoi's, in our DFT code", "nearest_atoms_of_the_replaced_atom_Å": {"As": [2.63, 2.63, 2.64, 2.64]}, "by_charge": {"+2": {"no_atom_moved_in_this_functional": true, "nearest_atoms_Å": {"As": [2.4, 2.41, 2.43, 2.43]}, "guest_off_its_site_Å": 0.05, "largest_move_of_a_host_atom_Å": 0.26, "the_cell's_moment_μB": 2, "moment_on_the_guest_μB": 1.37, "highest_filled_orbital": {"eV": -0.32, "percent_on_the_guest": 4}, "lowest_empty_orbital": {"eV": 0.71, "percent_on_the_guest": 45}}, "+1": {"no_atom_moved_in_this_functional": true, "nearest_atoms_Å": {"As": [2.41, 2.41, 2.42, 2.42]}, "guest_off_its_site_Å": 0.04, "largest_move_of_a_host_atom_Å": 0.25, "the_cell's_moment_μB": 1, "moment_on_the_guest_μB": 0.71, "highest_filled_orbital": {"eV": -0.05, "percent_on_the_guest": 38}, "lowest_empty_orbital": {"eV": 0.87, "percent_on_the_guest": 46}}, "0": {"no_atom_moved_in_this_functional": true, "nearest_atoms_Å": {"As": [2.41, 2.41, 2.42, 2.42]}, "guest_off_its_site_Å": 0.03, "largest_move_of_a_host_atom_Å": 0.23, "the_cell's_moment_μB": 0, "highest_filled_orbital": {"eV": 0.1, "percent_on_the_guest": 39}, "lowest_empty_orbital": {"eV": 1.35, "percent_on_the_guest": 27}}}}, "DD-RSH-CAM": {"moments_and_shares": "Hirshfeld's and Voronoi's, in our DFT code", "nearest_atoms_of_the_replaced_atom_Å": {"As": [2.63, 2.63, 2.64, 2.64]}, "by_charge": {"+2": {"no_atom_moved_in_this_functional": true, "nearest_atoms_Å": {"As": [2.4, 2.41, 2.43, 2.43]}, "guest_off_its_site_Å": 0.05, "largest_move_of_a_host_atom_Å": 0.26, "the_cell's_moment_μB": 2, "moment_on_the_guest_μB": 1.5, "highest_filled_orbital": {"eV": -0.31, "percent_on_the_guest": 3}, "lowest_empty_orbital": {"eV": 0.84, "percent_on_the_guest": 30}}, "+1": {"no_atom_moved_in_this_functional": true, "nearest_atoms_Å": {"As": [2.41, 2.41, 2.42, 2.42]}, "guest_off_its_site_Å": 0.04, "largest_move_of_a_host_atom_Å": 0.25, "the_cell's_moment_μB": 1, "moment_on_the_guest_μB": 0.76, "highest_filled_orbital": {"eV": -0.08, "percent_on_the_guest": 37}, "lowest_empty_orbital": {"eV": 0.96, "percent_on_the_guest": 45}}, "0": {"nearest_atoms_Å": {"As": [2.41, 2.41, 2.42, 2.42]}, "guest_off_its_site_Å": 0.04, "largest_move_of_a_host_atom_Å": 0.23, "the_cell's_moment_μB": 0, "highest_filled_orbital": {"eV": 0.0, "percent_on_the_guest": 36}, "lowest_empty_orbital": {"eV": 1.4, "percent_on_the_guest": 28}}}}}, "structure": {"host": {"relaxed_in": "r²SCAN+rVV10", "relaxed_by": "our DFT code", "cell": {"a": 6.082}, "sites": [["In", "4a", 0, 0, 0], ["As", "4c", 0.25, 0.25, 0.25]], "starting_structure": "a measured one from the Crystallography Open Database"}, "defect_in_r²SCAN+rVV10": {"supercell_vectors_Å": [[9.123, 0.0, -9.123], [0.0, 9.123, -9.123], [9.123, 9.123, 0.0]], "the_16_nearest_atoms_from_the_guest_by_charge_Å": {"+2": [["As", 1.37, 1.43, 1.36], ["As", -1.37, 1.44, -1.36], ["As", -1.42, -1.37, 1.42], ["As", 1.43, -1.36, -1.41], ["In", -0.03, -2.99, -3.04], ["In", -3.05, -3.0, -0.04], ["In", 0.05, -2.99, 3.05], ["In", 3.06, -3.0, 0.05], ["In", -3.04, 0.02, -3.04], ["In", -3.05, 0.1, 3.06], ["In", 3.06, 0.1, -3.05], ["In", 3.05, 0.02, 3.05], ["In", 0.06, 3.1, -3.05], ["In", -3.05, 3.1, 0.06], ["In", -0.05, 3.11, 3.05], ["In", 3.06, 3.11, -0.05]], "+1": [["As", 1.38, 1.41, 1.39], ["As", -1.38, 1.41, -1.39], ["As", -1.41, -1.38, 1.41], ["As", 1.42, -1.37, -1.4], ["In", -3.03, -3.0, -0.02], ["In", -0.02, -2.99, -3.03], ["In", 3.04, -2.99, 0.03], ["In", 0.03, -2.99, 3.04], ["In", -3.02, 0.02, -3.03], ["In", -3.02, 0.06, 3.03], ["In", 3.04, 0.06, -3.03], ["In", 3.04, 0.02, 3.04], ["In", -3.02, 3.07, 0.03], ["In", 3.03, 3.07, -0.03], ["In", 0.04, 3.08, -3.04], ["In", -0.03, 3.08, 3.04]], "0": [["As", -1.4, -1.38, 1.4], ["As", 1.4, -1.38, -1.39], ["As", -1.39, 1.41, -1.38], ["As", 1.39, 1.41, 1.39], ["In", -3.02, -2.99, 0.0], ["In", 0.0, -2.99, -3.02], ["In", 0.0, -2.99, 3.03], ["In", 3.03, -2.99, 0.01], ["In", 3.02, 0.03, -3.01], ["In", -3.02, 0.04, 3.02], ["In", -3.02, 0.03, -3.02], ["In", 0.01, 3.04, -3.01], ["In", 3.02, 3.04, 0.0], ["In", 3.03, 0.03, 3.03], ["In", -3.02, 3.04, 0.01], ["In", 0.0, 3.04, 3.02]]}}}, "notes": {"on all the methods": ["Charges from +4 to −4 were calculated, in a supercell of 54 atoms whose images lie 12.9 Å apart. There, at one mean-value k-point, away from Γ, VASP relaxed 44 defect structures with PBEsol, and then, with r²SCAN+rVV10, the best at each charge that the defect held. A relaxation stops, often at its first step in the second functional, once it is predicted to gain under 4 meV more in the first or 8 meV in the second (16 after its first step), and that gain is counted. One that runs out of steps may have up to 50 meV left. The size correction (after Kumagai and Oba) uses a static permittivity of 14.7, from our DFT code's perturbation theory with HSE06. Of the structures in PBEsol, 12 began from random distortions, at charges of +2, +1 and 0. Where PBEsol left other forms near the best there, the lowest few were relaxed in r²SCAN+rVV10 too. That stage found no clearly lower state that is counted.", "Only the nearest neighbours are listed, so longer bonds may be left out.", "Every value leaves out spin–orbit coupling, which in r²SCAN+rVV10 narrows the host's gap by 0.11 eV (80%). It is strong in the 5d shell of Re, so any level or spin that involves that shell is less sure.", "The host was relaxed with its symmetry kept. On a coarser k-mesh that both codes took, VASP's gap with the supercell's PAW files differs from our DFT code's in HSE06 by −0.006 eV (−1.5%), and in DD-RSH-CAM by −0.042 eV (−7.8%). The conduction-band bottom is set by our DFT code's gap, so depths below it from VASP's cells would change by as much against VASP's own.", "DD-RSH-CAM's share of exact exchange comes from the electronic permittivity in HSE06, since r²SCAN nearly closes the gap, and wasn't made self-consistent. Fitted to the screening in the random-phase approximation on r²SCAN's bands, its inverse range is 1.17 Å⁻¹.", "Spin–orbit coupling closes the host's gap in r²SCAN, or nearly does, and may invert its bands, so that gap's change may understate how far the edges move.", "The search can still miss a lower structure. In 91 settled defects of a random sample, twelve further random starting structures at each charge that they held lowered the least energy at some Fermi level by over 0.1 eV in 11, in r²SCAN's first supercell. The median of those falls was 0.4 eV (17% of the gap), and the largest 1.9 eV. Counting unstable charges too, 27 of 424 states fell by over 0.1 eV. This record's values include no such further random structures.", "To scale any error here, 0.1 eV is 23% of this crystal's gap in HSE06. The tests and other runs of ours that the methods' notes cite mostly used earlier builds of the programs."], "on r²SCAN+rVV10": ["Aligned by the mean electrostatic potential, HSE06's valence-band top lies 0.16 eV below r²SCAN+rVV10's, and its conduction-band bottom 0.14 eV above r²SCAN+rVV10's, whose gap is 0.13 eV with the supercell's settings. Unless it is said below, a deep level stays put while those edges move, so its depth changes by that edge's shift.", "With r²SCAN+rVV10, VASP also relaxed the states that are stable or nearly so in a larger supercell, of 128 atoms whose images lie 17.2 Å apart, and corrected them likewise. That changed their energies by −0.05 eV at +2, −0.02 eV at +1 and 0.00 eV at 0. In that cell they and the perfect crystal were last relaxed with four k-points in place of one, which by itself changed their energies by up to 0.03 eV. The results include those changes, while the structures are the first cell's. Any other charge takes the change of the nearest one that was repeated. Counting from the valence-band top, the first cell alone gave (+2/+1) at 0.10 eV; (+1/0) at 0.38 eV.", "At a charge of +2, with two unpaired electrons and 76% of the atoms' spin on one Re, it has 4 As at 2.42 Å, where In had 4 As at 2.63 Å. At a charge of +1, with one unpaired electron and 76% of the atoms' spin on one Re, it has 4 As at 2.42 Å, where In had 4 As at 2.63 Å. At a charge of 0, it has 4 As at 2.41 Å, where In had 4 As at 2.63 Å.", "Where Re has a partly filled d or f shell, its levels are less sure, since r²SCAN misplaces such a shell. That near the valence-band top, and at so high a charge, (+2/+1) may not lie in the gap at all, given the error of the correction for the cell's size.", "With the Fermi level at the valence-band top, the formation energy is 3.41 eV at a charge of +4, 5.11 eV at −2, 7.32 eV at −3 and 9.51 eV at −4. By these runs those charges are never stable, and in a larger cell the defect may not keep them.", "At a charge of +3, where it isn't stable, the last carriers may be the band's own, which only so small a cell holds near the defect. The level (+2/+1) lies inside r²SCAN's own valence band, and would leave the gap if it moved with that edge to HSE06's.", "The chemical potentials rest on energies at 0 K in r²SCAN+rVV10, by our DFT code, of the elements, the host and any competing phases, each relaxed within its symmetry and searched for lower magnetic states in small cells. Those phases were picked from lists of known and predicted crystals by earlier calculations and learned potentials' estimates, so one may have been missed. Unmeasured cells that seem to be only the host with a little of the guest weren't counted.", "The potentials depend on a compound of which our lists have no measured structure. If it isn't really so stable, the defect would usually cost less."], "on HSE06": ["Our DFT code then relaxed the perfect cell and eleven of the defect's structures in HSE06, on the same lattice but without dispersion forces. The perfect cell's atoms hardly moved. The valence-band top is the perfect cell's highest level, moved by HSE06's step from its k-point to the true top, and the gap of 0.4 eV is HSE06's by our DFT code.", "At each structure's end our DFT code searched for a lower electronic state, with the net spin free. The atoms were held in that search, so it can miss a state that is lower only once they have moved. For the states that count it found none more than 0.03 eV lower.", "With r²SCAN+rVV10, VASP also relaxed the states that are stable or nearly so in a larger supercell, of 128 atoms whose images lie 17.2 Å apart, and corrected them likewise. That changed their energies by −0.05 eV at +2, −0.02 eV at +1 and 0.00 eV at 0. In that cell they and the perfect crystal were last relaxed with four k-points in place of one, which by itself changed their energies by up to 0.03 eV. HSE06 wasn't run in that cell, and its energies at those charges are given the same changes. Any other charge takes the change of the nearest one that was repeated.", "As the Fermi level rises through the gap, the defect's charge goes from +2 to +1, then 0. (+2/+1) lies 0.06 eV above the valence-band top and 0.36 eV below the conduction-band bottom. (+1/0) lies 0.38 eV above the valence-band top and 0.05 eV below the conduction-band bottom. No negative state was found to be stable in the gap.", "Counting from the valence-band top, the study from r²SCAN+rVV10's energies, in the same gap, has (+2/+1) at 0.13 eV; (+1/0) at 0.40 eV.", "At a charge of +2, with two unpaired electrons and 68% of the atoms' spin on one Re, it has 4 As at 2.42 Å, where In had 4 As at 2.63 Å. At a charge of +1, with one unpaired electron and 70% of the atoms' spin on one Re, it has 4 As at 2.42 Å, where In had 4 As at 2.63 Å. At a charge of 0, it has 4 As at 2.41 Å, where In had 4 As at 2.63 Å.", "The defect's own relaxation in HSE06 gained 0.04 eV at +4, 0.00 eV at +3, 0.00 eV at +2, 0.00 eV at +1, 0.00 eV at 0, 0.00 eV at −1, 0.00 eV at −2, 0.00 eV at −3 and 0.00 eV at −4.", "Where Re has a partly filled d or f shell, its levels are less sure, since its starting structures and spins come from semilocal functionals, and a hybrid too can misplace such a shell. That near the valence-band top, and at so high a charge, (+2/+1) may not lie in the gap at all, given the error of the correction for the cell's size."], "on DD-RSH-CAM": ["Our DFT code then relaxed the perfect cell and eleven of the defect's structures in DD-RSH-CAM, on the same lattice but without dispersion forces. The perfect cell's atoms hardly moved. The valence-band top is the perfect cell's highest level, moved by DD-RSH-CAM's step from its k-point to the true top, and the gap of 0.5 eV is DD-RSH-CAM's by our DFT code. DD-RSH-CAM's share of exact exchange falls from 100% at short range to 8% at long range, which is the inverse of the crystal's electronic permittivity, and is half way between at 0.4 Å.", "At each structure's end our DFT code searched for a lower electronic state, with the net spin free. The atoms were held in that search, so it can miss a state that is lower only once they have moved. For the states that count it found none more than 0.03 eV lower.", "With r²SCAN+rVV10, VASP also relaxed the states that are stable or nearly so in a larger supercell, of 128 atoms whose images lie 17.2 Å apart, and corrected them likewise. That changed their energies by −0.05 eV at +2, −0.02 eV at +1 and 0.00 eV at 0. In that cell they and the perfect crystal were last relaxed with four k-points in place of one, which by itself changed their energies by up to 0.03 eV. DD-RSH-CAM wasn't run in that cell, and its energies at those charges are given the same changes. Any other charge takes the change of the nearest one that was repeated.", "As the Fermi level rises through the gap, the defect's charge goes from +2 to +1, then 0. (+2/+1) lies 0.11 eV above the valence-band top and 0.42 eV below the conduction-band bottom. (+1/0) lies 0.39 eV above the valence-band top and 0.15 eV below the conduction-band bottom. No negative state was found to be stable in the gap.", "Counting from the valence-band top, the study from r²SCAN+rVV10's energies, in HSE06's gap of 0.4 eV, has (+2/+1) at 0.13 eV; (+1/0) at 0.40 eV. That puts (+2/+1) 0.29 eV and (+1/0) 0.03 eV below HSE06's conduction-band bottom.", "At a charge of +2, with two unpaired electrons and 74% of the atoms' spin on one Re, it has 4 As at 2.42 Å, where In had 4 As at 2.63 Å. At a charge of +1, with one unpaired electron and 74% of the atoms' spin on one Re, it has 4 As at 2.42 Å, where In had 4 As at 2.63 Å. At a charge of 0, it has 4 As at 2.41 Å, where In had 4 As at 2.63 Å.", "In DD-RSH-CAM some of the charge is in a band at a charge of +3, so that state is left out.", "The defect's own relaxation in DD-RSH-CAM gained 0.02 eV at +4, 0.00 eV at +2, 0.00 eV at +1, 0.00 eV at 0, 0.00 eV at −1, 0.01 eV at −2, 0.01 eV at −3 and 0.01 eV at −4.", "Where Re has a partly filled d or f shell, its levels are less sure, since its starting structures and spins come from semilocal functionals, and a hybrid too can misplace such a shell. That near the valence-band top, and at so high a charge, (+2/+1) may not lie in the gap at all, given the error of the correction for the cell's size."]}, "run_times": ["HSE06 single point, with a search for lower states, in our DFT code (54 atoms): 222 s on 8 vCPUs (AMD EPYC).", "HSE06 relaxation, with a search for lower states, in our DFT code (54 atoms): 117 s on 8 vCPUs (AMD EPYC).", "HSE06 band edges of the host in our DFT code (2 atoms): 5 s on 16 vCPUs (AMD EPYC).", "HSE06 relaxation, with a search for lower states, in our DFT code, 10 runs (54 atoms): 19 to 46 s each on one H200.", "HSE06 relaxation, with a search for lower states, in our DFT code (54 atoms): 18 s on one H100.", "DD-RSH-CAM single point, with a search for lower states, in our DFT code (54 atoms): 244 s on 8 vCPUs (AMD EPYC).", "DD-RSH-CAM relaxation, with a search for lower states, in our DFT code (54 atoms): 112 s on 8 vCPUs (AMD EPYC).", "DD-RSH-CAM band edges of the host in our DFT code (2 atoms): 6 s on 16 vCPUs (AMD EPYC).", "DD-RSH-CAM relaxation, with a search for lower states, in our DFT code, 10 runs (54 atoms): 25 to 57 s each on one H200.", "DD-RSH-CAM relaxation, with a search for lower states, in our DFT code (54 atoms): 31 s on one H100.", "HSE06 single point of a reference in our DFT code, 2 runs (1 to 2 atoms): 15 to 20 s each on 8 vCPUs (AMD EPYC).", "r²SCAN+rVV10 single point, with a search for lower states, in our DFT code, 4 runs (54 atoms): 84 to 118 s each on 8 vCPUs (AMD EPYC, Intel Xeon).", "r²SCAN+rVV10 single point of a reference in our DFT code, 2 runs (1 to 2 atoms): 3 to 6 s each on 8 vCPUs (AMD EPYC)."]}